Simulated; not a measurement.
{"formula": "CrSb2", "space_group": "Pnnm", "property": "relaxed structure and ground state", "method": {"name": "RPBE", "program": "dft", "in_general": "The crystal is relaxed with density functional theory in a plane-wave PAW code, using RPBE, a GGA functional, with spin. DFT starts from a learned potential's guess (PET-MAD or PET-OMat) where that lies near the starting structure, and from the starting structure too where the guess goes far. A few collinear magnetic orders are tried wherever a moment survives, and the relaxation keeps the starting symmetry unless such an order lowers it. All this is at 0 K, for perfectly ordered crystals, without zero-point energy, spin–orbit coupling, a Hubbard U or long-range dispersion forces."}, "values": {"volume_Å3_per_atom": 23.83, "density_g_per_cm3": 6.86, "formation_energy_eV_per_atom": 0.028, "band_gap_eV": 0.0, "magnetic_order": "antiferromagnetic", "net_spin_moment_μB_per_formula_unit": 0.0, "largest_atomic_spin_moment_μB": 2.77}, "structure": {"cell": {"a": 6.111, "b": 6.989, "c": 3.348}, "sites": [["Cr", "2a", 0, 0, 0], ["Sb", "4g", 0.1802, 0.3633, 0]], "relaxed_in": "RPBE", "starting_structure": "a measured one from the Crystallography Open Database", "before_relaxation": {"space_group": "Pnnm", "cell": {"a": 6.027, "b": 6.874, "c": 3.272}, "sites": [["Cr", "2a", 0, 0, 0], ["Sb", "4g", 0.1764, 0.3638, 0]]}}, "measured": ["Measured at an unlisted temperature: a = 6.027 Å, b = 6.874 Å and c = 3.272 Å (Acta Chemica Scandinavica A 33, 469, 1979; COD 9012573). The relaxed volume is 5.5% larger. In the measured cell, the relaxed fractional coordinates put every atom within 0.03 Å of its measured place."], "notes_on_the_results": {"notes": ["Relaxed CrSb₂: space group Pnnm, 6 atoms in the primitive cell, 23.83 Å³ per atom, 6.86 g/cm³", "Neighbours: Cr has 6 Sb (4 at 2.74 and 2 at 2.77 Å) and 2 Cr at 3.35 Å. Sb has 3 Cr (2 at 2.74 and 1 at 2.77 Å) and 1 Sb at 2.92 Å.", "Formation energy: 0.028 eV per atom, from antiferromagnetic bcc Cr (space group Im-3m) and rhombohedral Sb (space group R-3m).", "Magnetism: antiferromagnetic, with no net moment. Spins are opposed in all of the Cr–Cr pairs at 3.35 Å. The spins form alternating (011) layers, 3.0 Å apart. The moments within atomic spheres, whose radii are about 0.4 of each atom's shortest bond and so grow with it, are Cr ±2.77, Sb ±0.05 μB.", "This is the lowest state found from 13 collinear starts. On the structure relaxed from parallel spins, rougher runs with fewer k-points give the states these energies in meV per Cr, by the share of Cr–Cr pairs that are opposed: this order (all at 3.46 Å, none at 6.08 Å, half at 6.96 Å and all at 6.99 Å), −97; all at 3.46 Å, all at 6.08 Å, half at 6.96 Å and 1/3 at 6.99 Å, −96; all at 3.46 Å, all at 6.08 Å, half at 6.96 Å and none at 6.99 Å, −95; all at 3.46 Å, none at 6.08 Å, half at 6.96 Å and 5/6 at 6.99 Å, −94; parallel, 0. With each relaxed and with the full k-points, this state lies 121 meV per Cr below parallel spins. The list leaves out further states, from −94 up.", "This order strains the crystal by up to 0.5% and shifts atoms by up to 0.02 Å, which is averaged out in the structure above.", "Band gap (RPBE): none, as the valence and conduction bands overlap, by at least 0.08 eV. The density of states at the Fermi level, averaged over about 0.1 eV, is 0.18 per eV per atom."]}, "run_times": {"this_calculation": ["RPBE single point, 19 runs (spin-polarised): from 12 s (6 atoms, 320 k-points, light settings) to 77 s (6 atoms, 588 k-points) on 4 vCPUs, summing to 9.0 min.", "RPBE single point, 7 runs (spin-polarised): from 11 s (12 atoms, 320 k-points) to 76 s (24 atoms, 80 k-points, light settings) on 16 vCPUs, summing to 3.8 min.", "RPBE relaxation, 4 runs (spin-polarised): from 15 s (6 atoms, 270 k-points, 6 steps) to 53 s (12 atoms, 160 k-points, 7 steps) on 16 vCPUs (AMD EPYC), summing to 2.3 min.", "RPBE single point with band energies, 2 runs (12 atoms, 320 k-points, spin-polarised): 47 s (bands at 17 k-points) and 1.8 min (bands at 260 k-points) on 16 vCPUs (Intel Xeon).", "Together these used 2.9 vCPU-hours."]}}